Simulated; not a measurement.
{"formula": "K2Sr3Si3O10", "space_group": "C2/c", "property": "electric field gradients and quadrupole couplings", "method": {"name": "r²SCAN", "program": "dft", "known_error": "In our tests on 74 crystals, 83 quadrupole couplings of various elements lay typically 10% from the measured ones, and within 25% four times in five, though small ones can be far off."}, "notes": ["The gradients are for atoms at rest. Vzz is the tensor's principal value of largest size. A coupling is the size of eQVzz/h, for the isotope's tabulated quadrupole moment Q (Stone, IAEA, INDC(NDS)-0833, 2021). A site's number counts its element's sites in the structure's order.", "The remaining notes are on the crystal's structure and ground state.", "The gap in r²SCAN is typically 20 to 30% too narrow, by our tests."], "caution": "Some of these results are doubtful; see the notes after them.", "values": {"sites": {"K": {"Vzz_1e21_V_per_m2": 0.66, "asymmetry": 0.96, "Vzz_axis": "at 33° to its shortest bond (to O)", "isotope": "39K", "quadrupole_coupling_size_MHz": 0.967, "highest_NQR_line_MHz": 0.552}, "Sr1": {"Vzz_1e21_V_per_m2": -4.11, "asymmetry": 0.39, "isotope": "87Sr", "quadrupole_coupling_size_MHz": 30.3, "highest_NQR_line_MHz": 4.99}, "Sr2": {"Vzz_1e21_V_per_m2": 3.01, "asymmetry": 0.79, "isotope": "87Sr", "quadrupole_coupling_size_MHz": 22.2, "highest_NQR_line_MHz": 3.5}, "Si1": {"Vzz_1e21_V_per_m2": -4.56, "asymmetry": 0.62}, "Si2": {"Vzz_1e21_V_per_m2": 3.71, "asymmetry": 0.65}, "O1": {"Vzz_1e21_V_per_m2": 3.73, "asymmetry": 0.05, "isotope": "17O", "quadrupole_coupling_size_MHz": 2.31, "highest_NQR_line_MHz": 0.693}, "O2": {"Vzz_1e21_V_per_m2": 3.93, "asymmetry": 0.18, "isotope": "17O", "quadrupole_coupling_size_MHz": 2.43, "highest_NQR_line_MHz": 0.724}, "O3": {"Vzz_1e21_V_per_m2": 8.59, "asymmetry": 0.05, "isotope": "17O", "quadrupole_coupling_size_MHz": 5.32, "highest_NQR_line_MHz": 1.59}, "O4": {"Vzz_1e21_V_per_m2": 3.76, "asymmetry": 0.2, "isotope": "17O", "quadrupole_coupling_size_MHz": 2.32, "highest_NQR_line_MHz": 0.692}, "O5": {"Vzz_1e21_V_per_m2": 4.33, "asymmetry": 0.12, "isotope": "17O", "quadrupole_coupling_size_MHz": 2.68, "highest_NQR_line_MHz": 0.802}}}, "structure": {"cell": {"a": 10.676, "b": 10.92, "c": 10.098, "beta": 117.83}, "sites": [["K", "8f", 0.1553, 0.1278, 0.0209], ["Sr", "4e", 0, 0.1218, 0.25], ["Sr", "8f", 0.1096, 0.3825, 0.4837], ["Si", "4e", 0, 0.6695, 0.25], ["Si", "8f", 0.2146, 0.1361, 0.7102], ["O", "8f", 0.0586, 0.4049, 0.9035], ["O", "8f", 0.1268, 0.3109, 0.2324], ["O", "8f", 0.1285, 0.2391, 0.761], ["O", "8f", 0.1379, 0.1367, 0.5264], ["O", "8f", 0.2007, 0.0055, 0.7772]], "relaxed_in": "r²SCAN", "starting_structure": "a guess, made by putting other elements into another crystal's structure, and relaxing or resizing it with learned potentials"}, "ground_state": {"method": "r²SCAN", "program": "dft", "energy_above_hull_meV_per_atom": 0, "magnetic_order": "none"}, "notes_on_the_results": {"notes": ["Where the asymmetry is near 1, Vzz's sign and axis say little."]}, "run_times": {"this_property": ["r²SCAN single point with electric field gradients (36 atoms, 96 k-points): 20 s on 16 vCPUs (Intel Xeon)."]}}